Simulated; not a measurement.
{"formula": "SrCu5P2", "space_group": "Immm", "property": "Bader charges", "method": {"name": "r²SCAN, with Bader's analysis of the density", "program": "our DFT code", "known_error": "In our tests on over 100 crystals, our DFT code's and VASP's mean charges of an element differed by 0.01 e in the median, and by about 0.3 e at most, in perchlorates, where our DFT code's match a calculation with all the electrons."}, "notes": ["A Bader charge is not an oxidation state: in a salt it's usually smaller, and in an alloy it also counts how the atoms share the space.", "Our own script averages the atoms' charges, and gives any maximum of the density on a bond between two like atoms of a non-metal or metalloid to those atoms.", "Electrons between the atoms, as in an electride, count as an atom's unless the density has a maximum there."], "structure": {"cell": {"a": 3.942, "b": 6.665, "c": 9.112}, "sites": [["Sr", "2a", 0, 0, 0], ["Cu", "2d", 0.5, 0, 0.5], ["Cu", "8l", 0, 0.181, 0.349], ["P", "4j", 0.5, 0, 0.253]], "relaxed_in": "r²SCAN", "starting_structure": "a calculated one from the Alexandria database"}, "values": {"mean_charges_e": {"Sr": 1.37, "Cu": 0.08, "P": -0.87}, "mean_basin_volumes_Å3": {"Sr": 17.0, "Cu": 13.4, "P": 17.9}}, "ground_state": {"method": "r²SCAN", "program": "our DFT code", "energy_above_hull_meV_per_atom": 57, "magnetic_order": "none"}, "run_times": {"this_property": ["Our DFT code, r²SCAN single point with Bader charges (8 atoms, 864 k-points): 30 s on 4 vCPUs (AMD EPYC)."]}}